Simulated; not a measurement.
{"series": "Capture at the levels of Li_Ga–Zr_Ga in β-Ga₂O₃", "what_changes": "the charge", "about": "These values are gathered from the members' own records, and the series may have further members that aren't given here. A pair of members is compared in the methods that have both. The methods disagree on it if two put it in opposite orders, each by more than any stated margin, and it's otherwise too close to tell if one is within that margin. Signs are counted likewise. A percentage is null where the mean size is within the margin. Agreement between methods doesn't show that they're right.", "quantities": [{"quantity": "the level above the valence band, in eV", "methods_and_checks": ["DFT, in supercells of 120 to 224 sites, with the screened hybrid HSE06, r²SCAN with 1/ε∞ of exact exchange (DD-r²SCAN), the middle-range hybrid HISS and plain r²SCAN. Each has its own band edges and its own curves, along the line between the two charges' minima. A small v is a vacancy. HSE06's levels passed their lab check, missing 55 measured ones, mostly in Si, Ge and GaN, by 0.13 eV on average (10% of the gap), while HISS's and r²SCAN's failed it. HSE06's differences within a host missed by 0.14 eV, nearly their own mean size, its only three in oxides were about 0.4 eV too shallow, and no gate oxide or silicon nitride was checked."], "members": [{"member": "(+1/0)", "note": "It lies on site 1 of Ga's 2 kinds (4 O at a mean 1.84 Å in the crystal) and site 2 of Ga's 2 kinds (6 O at a mean 2.00 Å in the crystal). Its own record has further notes.", "HSE06": 0.9, "DD-r²SCAN": 1.69, "HISS": 1.52, "r²SCAN": 0.15}, {"member": "(0/-1)", "note": "It lies on site 2 of Ga's 2 kinds (6 O at a mean 2.00 Å in the crystal) and site 2 of Ga's 2 kinds (6 O at a mean 2.00 Å in the crystal). Its own record has further notes.", "HSE06": 1.15, "DD-r²SCAN": 1.96, "HISS": 1.8, "r²SCAN": 0.42}], "agreement": {"margin": 0.03, "all methods": {"on_each_member's_sign": {"agree": 2, "disagree": 0}, "on_each_pair's_order": {"disagree": 0}}, "DD-r²SCAN against HSE06": {"on_each_member's_sign": {"agree": 2, "disagree": 0}, "on_each_pair's_order": {"disagree": 0}, "mean_difference": 0.8, "mean_absolute_difference_as_percent_of_the_mean_size": 78.0, "mean_absolute_difference_in_changes_between_members_as_percent_of_their_mean_size": 8.0}, "HISS against HSE06": {"on_each_member's_sign": {"agree": 2, "disagree": 0}, "on_each_pair's_order": {"disagree": 0}, "mean_difference": 0.635, "mean_absolute_difference_as_percent_of_the_mean_size": 62.0, "mean_absolute_difference_in_changes_between_members_as_percent_of_their_mean_size": 12.0}, "r²SCAN against HSE06": {"on_each_member's_sign": {"agree": 2, "disagree": 0}, "on_each_pair's_order": {"disagree": 0}, "mean_difference": -0.74, "mean_absolute_difference_as_percent_of_the_mean_size": 72.2, "mean_absolute_difference_in_changes_between_members_as_percent_of_their_mean_size": 8.0}}}, {"quantity": "the mean of the two charges' relaxation energies, in eV", "methods_and_checks": ["DFT, in supercells of 120 to 224 sites, with the screened hybrid HSE06, r²SCAN with 1/ε∞ of exact exchange (DD-r²SCAN), the middle-range hybrid HISS and plain r²SCAN. Each has its own band edges and its own curves, along the line between the two charges' minima. A small v is a vacancy. These missed their lab check: 20 in HSE06, mostly in GaN, were too large by 0.17 eV on average (53% of their mean), as an offset and not a factor, though changes within a host were good to 28%."], "members": [{"member": "(+1/0)", "note": "It lies on site 1 of Ga's 2 kinds (4 O at a mean 1.84 Å in the crystal) and site 2 of Ga's 2 kinds (6 O at a mean 2.00 Å in the crystal). Its own record has further notes. r²SCAN's rests on an extended curve.", "HSE06": 1.25, "DD-r²SCAN": 1.41, "HISS": 1.47, "r²SCAN": 0.85}, {"member": "(0/-1)", "note": "It lies on site 2 of Ga's 2 kinds (6 O at a mean 2.00 Å in the crystal) and site 2 of Ga's 2 kinds (6 O at a mean 2.00 Å in the crystal). Its own record has further notes. r²SCAN's rests on an extended curve.", "HSE06": 1.17, "DD-r²SCAN": 1.39, "HISS": 1.47, "r²SCAN": 0.59}], "agreement": {"margin": 0.03, "all methods": {"on_each_member's_sign": {"agree": 2, "disagree": 0}, "on_each_pair's_order": {"agree": 0, "disagree": 0}}, "DD-r²SCAN against HSE06": {"on_each_member's_sign": {"agree": 2, "disagree": 0}, "on_each_pair's_order": {"agree": 0, "disagree": 0}, "mean_difference": 0.19, "mean_absolute_difference_as_percent_of_the_mean_size": 15.7, "mean_absolute_difference_in_changes_between_members_as_percent_of_their_mean_size": 75.0}, "HISS against HSE06": {"on_each_member's_sign": {"agree": 2, "disagree": 0}, "on_each_pair's_order": {"agree": 0, "disagree": 0}, "mean_difference": 0.26, "mean_absolute_difference_as_percent_of_the_mean_size": 21.5, "mean_absolute_difference_in_changes_between_members_as_percent_of_their_mean_size": 100.0}, "r²SCAN against HSE06": {"on_each_member's_sign": {"agree": 2, "disagree": 0}, "on_each_pair's_order": {"disagree": 0}, "mean_difference": -0.49, "mean_absolute_difference_as_percent_of_the_mean_size": 40.5, "mean_absolute_difference_in_changes_between_members_as_percent_of_their_mean_size": 225.0}}}, {"quantity": "the classical barrier to capturing an electron, in eV, where the level is in the gap and the curves give one under 2.5", "methods_and_checks": ["DFT, in supercells of 120 to 224 sites, with the screened hybrid HSE06, r²SCAN with 1/ε∞ of exact exchange (DD-r²SCAN), the middle-range hybrid HISS and plain r²SCAN. Each has its own band edges and its own curves, along the line between the two charges' minima. A small v is a vacancy. These missed their lab check: half of 16 in HSE06 were 0.12 to 2.3 eV where the measured activation energy is under 0.09, so a high one doesn't show that the real capture is slow."], "members": [{"member": "(+1/0)", "note": "It lies on site 1 of Ga's 2 kinds (4 O at a mean 1.84 Å in the crystal) and site 2 of Ga's 2 kinds (6 O at a mean 2.00 Å in the crystal). Its own record has further notes. HSE06's is 0.6 to 1.0, by where the extension begins. DD-r²SCAN's, HISS's and r²SCAN's rest on an extended curve. In HSE06 the range of the electron's barrier includes an extension from a point at which two orbitals seem to mix, which tends to be too high."}, {"member": "(0/-1)", "note": "It lies on site 2 of Ga's 2 kinds (6 O at a mean 2.00 Å in the crystal) and site 2 of Ga's 2 kinds (6 O at a mean 2.00 Å in the crystal). Its own record has further notes."}]}, {"quantity": "the classical barrier to capturing a hole, in eV, where the level is in the gap and the curves give one under 2.5", "methods_and_checks": ["DFT, in supercells of 120 to 224 sites, with the screened hybrid HSE06, r²SCAN with 1/ε∞ of exact exchange (DD-r²SCAN), the middle-range hybrid HISS and plain r²SCAN. Each has its own band edges and its own curves, along the line between the two charges' minima. A small v is a vacancy. These missed their lab check: half of 16 in HSE06 were 0.12 to 2.3 eV where the measured activation energy is under 0.09, so a high one doesn't show that the real capture is slow."], "members": [{"member": "(+1/0)", "note": "It lies on site 1 of Ga's 2 kinds (4 O at a mean 1.84 Å in the crystal) and site 2 of Ga's 2 kinds (6 O at a mean 2.00 Å in the crystal). Its own record has further notes. DD-r²SCAN's, HISS's and r²SCAN's rest on an extended curve.", "HSE06": 0.02, "DD-r²SCAN": 0.03, "HISS": 0.0}, {"member": "(0/-1)", "note": "It lies on site 2 of Ga's 2 kinds (6 O at a mean 2.00 Å in the crystal) and site 2 of Ga's 2 kinds (6 O at a mean 2.00 Å in the crystal). Its own record has further notes. HSE06's, DD-r²SCAN's, HISS's and r²SCAN's rest on an extended curve.", "HSE06": 0.0, "HISS": 0.03, "r²SCAN": 0.0}]}]}